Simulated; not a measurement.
{"material": "amorphous SiO₂/largely crystalline HfO₂ with an oxide layer of Tl", "family": "dipole layers between amorphous silica and largely crystalline hafnia", "design": {"dopant": "Tl", "codopant": null, "share": 50}, "added_cations_1e14_per_cm2": {"Tl": 7.26}, "method": "Learned potentials made this structure. NEP89 quenched the two films, and PET-MAD relaxed them, and then, with every mass set to 25 u, melted the middle of the stack at 5000 K, held it at 3200 K for 4.5 ps, cooled it to 1400 K in 9 ps and then to 100 K, and relaxed it. r²SCAN at 500 eV (PAW, Γ point, dipole correction) then relaxed it for up to 12 steps, towards 0.12 eV/Å. Atoms tagged 0 stayed where the potentials put them, and those tagged 2 moved as one body. The undoped stacks' and crystalline oxides' values were calculated beforehand in the DFT code, with the same PAW files. A threshold shift is the vacuum step of a blank, which is the same stack with a layer of HfO₂, less this stack's.", "check_against_measurements": "This method missed its check: for six elements, differences between mean shifts were 0.32 V off, where 0.25 was allowed and predicting no change gives 0.44. That supports a large change's direction, and not its size. The other quantities are unchecked. No measured shift was compared for Tl.", "limits": "There is no silicon channel, gate metal or fixed charge, and the layer was put at the interface by hand. The potentials have no explicit long-range electrostatics. PET-MAD's energies favour large dipoles more than r²SCAN's do, so it probably exaggerates differences between layers. The slab's free faces can set its gap. The melt's height is fixed by an assumed volume for each oxide, which the added thickness mostly repeats.", "note": "This is one small glass. Its step scatters from glass to glass by 0.6 to 1.2 V, depending on the layer, so only the mean of many is a prediction. A state's shares are as the DFT code divides it among the atoms, and another division would give other shares.", "zero_of_the_shifts": "The blank only adds HfO₂ to HfO₂, which should shift nothing, yet its vacuum step lies 0.26 ± 0.05 V from that of the stack with no layer, for an unknown cause. So the zero of these shifts is unsure by about that much, and those from the blank were mostly more negative than the measured ones.", "threshold_shift_of_all_cells_V": {"mean": -1.111, "standard_error": 0.082, "cells": 122, "mean_from_the_stack_with_no_layer": -0.859}, "r2SCAN": {"vacuum_step_hafnia_less_silica_eV": 0.127, "slab_gap_eV": 2.714, "highest_filled_state_shares": {"O": 0.57, "Si": 0.0, "Hf": 0.05, "Tl": 0.39}, "lowest_empty_state_shares": {"O": 0.38, "Si": 0.05, "Hf": 0.06, "Tl": 0.5}, "threshold_shift_V": -1.801, "largest_force_left_eV_per_angstrom": 0.069, "dopants": {"Tl": {"effective_coordination_number": 3.38, "oxygen_bond_angstrom": 2.616, "share_of_its_oxygens_on_Si": 0.19, "share_of_its_oxygens_on_Hf": 0.81}}, "Si_O_Si_bridges": 47, "oxygens_on_one_Si": 2, "O_O_bonds": 0}, "structure_from_the_learned_potentials": {"cell_angstrom": [10.5, 10.5, 29.0], "elements": "O O O Si O O O Si Si Si O O O O Si O O O O O O O O O O Si Si O O O Si Si O Si O O Si O O O Si Si Si O Si O O Si O O O O O O O O Si O Si O O Si Si O Si O Si Si O Si O O O Hf O O Hf O O Hf O O O Hf O O Hf Hf Hf O O Hf Hf O O O Hf Hf O O O O O O O Hf O Hf Hf Hf O O O O O O O Hf O O Hf O O Hf O Hf O O O Hf Hf O Hf O O O O O O O O Hf Hf O Tl Tl Tl O Tl Tl Tl O O Tl O Tl", "tags": "100111011010110110000010100110101110001000001010011100100010110000110111221221111112122221112211212222122111121212221111221121111111212112222121111111111111", "positions_angstrom": [[8.515, 10.352, 11.92], [8.244, 7.063, 5.072], [1.873, 1.411, 6.891], [3.338, 3.98, 11.911], [0.235, 5.902, 12.077], [2.245, 6.243, 10.081], [1.326, 9.439, 7.16], [7.041, 6.363, 10.803], [9.947, 2.715, 9.482], [7.905, 9.722, 8.367], [7.333, 2.366, 12.179], [9.821, 8.393, 6.35], [8.046, 7.648, 11.21], [2.278, 2.795, 12.447], [4.308, 3.884, 6.28], [1.733, 0.282, 11.76], [5.853, 3.222, 10.0], [9.495, 9.501, 8.697], [7.973, 9.884, 5.157], [5.726, 4.216, 5.557], [7.394, 2.097, 5.424], [3.8, 10.243, 7.385], [10.133, 1.814, 12.471], [7.485, 3.846, 7.474], [7.389, 5.922, 9.271], [7.238, 3.66, 5.861], [0.405, 1.994, 6.64], [0.834, 2.499, 10.306], [7.131, 4.951, 11.651], [1.698, 5.361, 7.627], [5.093, 8.129, 12.323], [2.68, 9.256, 8.008], [3.374, 3.887, 10.308], [2.385, 9.361, 11.195], [8.821, 1.794, 10.188], [7.784, 0.582, 7.487], [1.443, 4.853, 6.097], [3.001, 4.612, 5.586], [4.894, 3.634, 12.386], [8.394, 4.509, 5.082], [8.338, 4.94, 8.331], [3.43, 1.327, 7.281], [1.965, 6.646, 8.566], [0.536, 7.417, 8.623], [7.524, 9.228, 11.264], [4.382, 4.26, 7.884], [9.379, 4.223, 9.364], [0.031, 8.687, 7.753], [7.431, 8.528, 7.329], [2.383, 9.571, 9.589], [3.877, 9.031, 11.71], [6.291, 9.25, 12.283], [0.649, 3.451, 6.004], [0.347, 5.81, 5.293], [7.106, 9.693, 9.763], [4.195, 2.248, 6.193], [9.213, 5.822, 5.608], [9.158, 5.789, 7.235], [6.321, 3.529, 11.545], [9.852, 1.128, 5.76], [4.957, 7.629, 13.825], [1.146, 1.816, 11.745], [8.248, 0.815, 5.933], [3.086, 7.684, 7.948], [8.273, 8.459, 5.914], [10.147, 2.132, 8.036], [1.662, 6.383, 11.599], [4.403, 3.325, 9.213], [3.798, 1.894, 8.753], [8.668, 1.471, 11.755], [1.574, 8.064, 11.782], [5.568, 6.988, 11.195], [9.117, 1.035, 21.652], [5.193, 9.871, 22.353], [6.873, 3.413, 17.537], [3.919, 2.729, 23.55], [5.392, 6.192, 22.04], [8.457, 0.151, 16.837], [9.491, 7.879, 21.254], [8.788, 2.148, 17.214], [2.975, 6.957, 17.69], [2.457, 6.965, 15.049], [5.385, 9.424, 20.058], [2.813, 7.754, 23.297], [8.132, 2.626, 15.378], [1.025, 4.405, 21.857], [5.286, 2.658, 22.01], [7.747, 0.992, 23.188], [0.355, 6.401, 21.84], [7.767, 5.381, 15.475], [2.715, 9.464, 19.136], [6.582, 0.59, 19.506], [2.573, 4.408, 23.16], [3.374, 9.709, 23.745], [8.832, 3.838, 21.253], [7.102, 6.999, 21.027], [10.454, 2.603, 22.117], [1.425, 0.85, 18.954], [5.992, 8.14, 22.842], [6.841, 5.979, 23.538], [3.779, 4.312, 21.515], [6.307, 4.377, 21.633], [2.935, 1.124, 17.672], [8.707, 9.513, 23.151], [1.118, 8.349, 22.387], [1.364, 7.229, 16.601], [9.241, 4.002, 18.192], [4.344, 7.282, 15.765], [6.6, 7.677, 19.157], [7.968, 7.613, 22.712], [8.19, 1.794, 19.135], [9.115, 2.662, 23.67], [5.404, 8.127, 17.468], [1.442, 2.738, 23.722], [1.543, 6.163, 23.601], [1.097, 0.746, 22.182], [5.768, 0.571, 17.726], [9.329, 9.392, 18.026], [8.367, 7.661, 17.71], [4.9, 6.534, 19.805], [10.204, 9.842, 21.589], [3.846, 7.782, 21.639], [7.819, 9.454, 19.425], [4.135, 9.973, 17.721], [6.13, 0.049, 23.928], [6.393, 3.815, 15.707], [7.244, 5.644, 18.82], [0.926, 2.265, 20.182], [0.466, 8.958, 16.864], [3.146, 7.565, 19.678], [8.564, 5.697, 17.211], [4.975, 5.375, 15.917], [7.879, 4.305, 23.036], [4.974, 2.588, 15.138], [6.41, 0.93, 21.624], [10.461, 5.89, 16.577], [0.172, 1.412, 17.506], [6.64, 2.744, 23.518], [9.271, 6.038, 23.048], [3.796, 0.932, 21.674], [3.998, 6.02, 23.559], [7.536, 3.765, 19.603], [2.672, 1.128, 23.321], [5.841, 2.602, 19.927], [1.45, 0.356, 15.489], [9.892, 7.638, 13.433], [4.298, 0.897, 13.705], [2.825, 5.442, 12.379], [2.986, 3.794, 15.685], [9.91, 4.227, 14.229], [6.732, 10.293, 15.343], [0.051, 9.944, 19.596], [3.625, 9.33, 15.948], [4.28, 4.227, 18.796], [1.498, 6.636, 20.146], [1.14, 4.291, 18.879]]}, "structure_after_r2SCAN": {"cell_angstrom": [10.5, 10.5, 29.0], "elements": "O O O Si O O O Si Si Si O O O O Si O O O O O O O O O O Si Si O O O Si Si O Si O O Si O O O Si Si Si O Si O O Si O O O O O O O O Si O Si O O Si Si O Si O Si Si O Si O O O Hf O O Hf O O Hf O O O Hf O O Hf Hf Hf O O Hf Hf O O O Hf Hf O O O O O O O Hf O Hf Hf Hf O O O O O O O Hf O O Hf O O Hf O Hf O O O Hf Hf O Hf O O O O O O O O Hf Hf O Tl Tl Tl O Tl Tl Tl O O Tl O Tl", "tags": "100111011010110110000010100110101110001000001010011100100010110000110111221221111112122221112211212222122111121212221111221121111111212112222121111111111111", "positions_angstrom": [[8.52, 10.353, 11.882], [8.244, 7.063, 5.072], [1.873, 1.411, 6.891], [3.331, 3.987, 11.923], [0.219, 5.923, 12.041], [2.249, 6.251, 10.077], [1.326, 9.439, 7.16], [7.032, 6.368, 10.788], [9.947, 2.72, 9.483], [7.905, 9.722, 8.367], [7.326, 2.368, 12.152], [9.821, 8.393, 6.35], [8.044, 7.646, 11.182], [2.27, 2.803, 12.444], [4.308, 3.884, 6.28], [1.72, 0.294, 11.733], [5.845, 3.217, 9.993], [9.495, 9.501, 8.697], [7.973, 9.884, 5.157], [5.726, 4.216, 5.557], [7.394, 2.097, 5.424], [3.8, 10.243, 7.385], [10.123, 1.818, 12.456], [7.485, 3.846, 7.474], [7.382, 5.92, 9.252], [7.238, 3.66, 5.861], [0.405, 1.994, 6.64], [0.83, 2.515, 10.305], [7.124, 4.953, 11.627], [1.698, 5.361, 7.627], [5.074, 8.149, 12.283], [2.68, 9.256, 8.008], [3.366, 3.891, 10.312], [2.381, 9.379, 11.178], [8.818, 1.799, 10.174], [7.784, 0.582, 7.487], [1.443, 4.853, 6.097], [3.001, 4.612, 5.586], [4.892, 3.663, 12.378], [8.394, 4.509, 5.082], [8.338, 4.94, 8.331], [3.43, 1.327, 7.281], [1.965, 6.646, 8.566], [0.536, 7.417, 8.623], [7.521, 9.222, 11.256], [4.382, 4.26, 7.884], [9.387, 4.23, 9.352], [0.031, 8.687, 7.753], [7.431, 8.528, 7.329], [2.348, 9.588, 9.57], [3.899, 9.073, 11.616], [6.294, 9.246, 12.272], [0.649, 3.451, 6.004], [0.347, 5.81, 5.293], [7.096, 9.691, 9.752], [4.195, 2.248, 6.193], [9.213, 5.822, 5.608], [9.158, 5.789, 7.235], [6.308, 3.533, 11.54], [9.852, 1.128, 5.76], [4.859, 7.67, 13.773], [1.14, 1.829, 11.746], [8.248, 0.815, 5.933], [3.086, 7.684, 7.948], [8.273, 8.459, 5.914], [10.147, 2.132, 8.036], [1.658, 6.397, 11.599], [4.394, 3.328, 9.224], [3.798, 1.894, 8.753], [8.662, 1.475, 11.741], [1.596, 8.078, 11.775], [5.562, 7.0, 11.163], [9.056, 1.263, 21.572], [5.132, 10.1, 22.272], [6.906, 3.697, 17.415], [3.858, 2.957, 23.47], [5.331, 6.42, 21.96], [8.56, 0.337, 16.834], [9.431, 8.113, 21.153], [8.816, 2.359, 17.19], [2.954, 7.115, 17.628], [2.332, 7.155, 15.033], [5.29, 9.662, 19.907], [2.752, 7.983, 23.216], [8.094, 2.688, 15.323], [0.964, 4.633, 21.777], [5.225, 2.887, 21.93], [7.686, 1.22, 23.108], [0.294, 6.629, 21.76], [7.751, 5.496, 15.299], [2.669, 9.683, 19.005], [6.532, 0.809, 19.424], [2.512, 4.636, 23.079], [3.313, 9.938, 23.665], [8.78, 4.062, 21.176], [7.043, 7.226, 20.948], [10.393, 2.831, 22.037], [1.427, 1.074, 18.86], [5.931, 8.369, 22.762], [6.78, 6.208, 23.457], [3.718, 4.54, 21.434], [6.246, 4.606, 21.553], [2.949, 1.321, 17.554], [8.646, 9.741, 23.07], [1.057, 8.578, 22.307], [1.272, 7.283, 16.608], [9.206, 4.231, 18.176], [4.251, 7.411, 15.745], [6.548, 7.855, 19.074], [7.907, 7.842, 22.631], [8.136, 2.011, 19.054], [9.054, 2.89, 23.589], [5.336, 8.274, 17.404], [1.381, 2.966, 23.642], [1.482, 6.392, 23.521], [1.036, 0.974, 22.101], [5.79, 0.773, 17.615], [9.276, 9.495, 18.013], [8.297, 7.786, 17.643], [4.839, 6.742, 19.749], [10.143, 10.07, 21.508], [3.785, 8.01, 21.558], [7.755, 9.647, 19.356], [4.158, 10.172, 17.621], [6.069, 0.277, 23.848], [6.333, 3.998, 15.603], [7.146, 5.833, 18.763], [0.93, 2.49, 20.086], [0.436, 9.045, 16.862], [3.095, 7.81, 19.604], [8.433, 5.824, 17.107], [4.936, 5.51, 15.864], [7.818, 4.534, 22.955], [5.034, 2.615, 15.09], [6.349, 1.159, 21.543], [10.314, 6.008, 16.411], [0.247, 1.773, 17.393], [6.579, 2.973, 23.438], [9.21, 6.266, 22.967], [3.735, 1.161, 21.594], [3.937, 6.248, 23.479], [7.481, 3.982, 19.553], [2.611, 1.356, 23.24], [5.791, 2.813, 19.832], [1.241, 0.411, 15.432], [9.869, 7.639, 13.48], [4.172, 0.734, 13.852], [2.81, 5.45, 12.373], [2.985, 3.555, 15.855], [9.933, 4.3, 14.22], [6.942, 10.89, 15.134], [0.008, 10.211, 19.502], [3.665, 9.524, 15.83], [4.224, 4.522, 18.753], [1.436, 6.9, 20.054], [1.074, 4.511, 18.821]]}, "run_times": ["melt and quench of 2 cells with the learned potential PET-MAD, 64 runs (156 atoms): 1,839 to 5,260 s each on 4 vCPUs (AMD EPYC, Intel Xeon).", "r²SCAN relaxation, 122 runs (156 atoms): 89 to 1,435 s each on 16 vCPUs (AMD EPYC, Intel Xeon).", "HSE06 single point, 4 runs (156 atoms): 441 to 870 s each on 16 vCPUs (AMD EPYC, Intel Xeon)."]}